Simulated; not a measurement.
{"property": "energy of a planar fault", "host": "GaN", "host_structure": "wurtzite", "fault": "I2 stacking fault on (0 0 0 1)", "condition": "2×10²⁰ free holes per cm³", "series": ["The I2 stacking fault on (0 0 0 1) in wurtzite GaN, by free carriers"], "definition": "The energy is the excess over the perfect crystal, for each unit of the fault's area. The carriers have a uniform background of opposite charge in place of dopants, in the neutral crystal's lattice. The smearing weakens their binding, and a deep level can draw only on the carriers of this short cell.", "method": "r²SCAN, with plane waves and PAW, in a periodic cell of 40 atoms with no vacuum, and one fault in its 52 Å. The stacking defines the structure, so none was searched for. The atoms and the cell relaxed along the normal, keeping the threefold symmetry. The plane waves faded out smoothly about a cutoff of 510 eV, with Gaussian smearing of 0.1 eV, and energies are taken to zero width. It was relaxed on 16×16×1 (generalised) k-points, and its energy is on 32×32×2 (generalised). The DFT code's search for lower electronic states ran on each final structure, and included magnetic ones. HSE06, PBEsol and LDA repeated it as single points on r²SCAN's structures, at 480, 480 and 480 eV. The structures were scaled by 1.000 for PBEsol and 0.991 for LDA, which brings the pure host to that functional's own volume. HSE06 took the coarser mesh, and its energies add r²SCAN's change from that to the finer one. There is no spin–orbit coupling, and no vibration or temperature. Neighbours are listed out to 2.37 Å, or to 1.22 times the nearest one's distance if that is more.", "known_errors": "Against measured intrinsic, I2 and single Shockley faults in 20 semiconductors, the median error was 10% (6 mJ/m²) in r²SCAN, 11% in HSE06, 18% in PBEsol and 29% in LDA. r²SCAN missed by a factor of 1.7 to 4.6 in ZnO, where it was low, and in GaN, InN, BeO, ZnS and ZnSe, where it was high. Other stackings' energies weren't checked. Cells half as long again moved 14 faults' energies by 1.2 mJ/m² (0.5%) on average, and at most by 9 (2.5%). The effect of strain or of carriers hasn't been checked against measurements.", "fault_energy_mJ_per_m2": {"r2SCAN": 51.6, "HSE06": 70.1, "PBEsol": 42.7, "LDA": 39.8}, "agreement": "The methods agree on the sign. They span 30.3, or 59% of their mean size.", "at_the_fault_r2SCAN": {"energy_for_each_cell_of_the_plane_meV": 28.3, "area_of_that_cell_ang2": 8.78, "on_the_coarser_mesh_mJ_per_m2": 51.6, "expansion_along_the_normal_ang": 0.009, "layers_by_cubic_or_hexagonal_stacking": "hhhhhhhhhcchhhhhhhhh", "nearest_inequivalent_atoms": [{"element": "Ga", "height_ang": -4.87, "stacking": "hexagonal", "neighbours_ang": "4 N at 1.948", "bader_charge_e": 1.67}, {"element": "N", "height_ang": -2.92, "stacking": "hexagonal", "neighbours_ang": "3 Ga at 1.946, 1 Ga at 1.951", "bader_charge_e": -1.66}, {"element": "Ga", "height_ang": -2.28, "stacking": "cubic", "neighbours_ang": "3 N at 1.946, 1 N at 1.953", "bader_charge_e": 1.67}, {"element": "N", "height_ang": -0.32, "stacking": "cubic", "neighbours_ang": "3 Ga at 1.947, 1 Ga at 1.953", "bader_charge_e": -1.65}, {"element": "Ga", "height_ang": 0.32, "stacking": "cubic", "neighbours_ang": "3 N at 1.947, 1 N at 1.952", "bader_charge_e": 1.66}, {"element": "N", "height_ang": 2.27, "stacking": "cubic", "neighbours_ang": "4 Ga at 1.949", "bader_charge_e": -1.66}, {"element": "Ga", "height_ang": 2.92, "stacking": "hexagonal", "neighbours_ang": "4 N at 1.949", "bader_charge_e": 1.66}, {"element": "N", "height_ang": 4.87, "stacking": "hexagonal", "neighbours_ang": "3 Ga at 1.946, 1 Ga at 1.951", "bader_charge_e": -1.67}]}, "perfect_crystal_r2SCAN": {"space_group": "P6_3mc (186)", "unstrained_cell_to_which_the_indices_refer": {"a_ang": 3.184, "b_ang": 3.184, "c_ang": 5.184, "alpha": 90.0, "beta": 90.0, "gamma": 120.0}, "bulk_modulus_at_fixed_shape_and_sites_GPa": 197, "unstrained_gap_eV": 2.37, "atoms": [{"element": "N", "neighbours_ang": "3 Ga at 1.946, 1 Ga at 1.953", "bader_charge_e": -1.66}, {"element": "Ga", "neighbours_ang": "3 N at 1.946, 1 N at 1.953", "bader_charge_e": 1.67}]}, "structure_r2SCAN": {"space_group": "R3m (160)", "cell_ang": [[3.184, 0.0, 0.0], [1.592, 2.757, 0.0], [-1.592, -0.919, 51.852]], "atoms_ang": ["Ga 0.000 0.000 -0.005", "N 0.000 0.000 1.949", "Ga 1.592 0.919 2.588", "N 1.592 0.919 4.541", "Ga 0.000 0.000 5.180", "N 0.000 0.000 7.133", "Ga 1.592 0.919 7.772", "N 1.592 0.919 9.725", "Ga 0.000 0.000 10.364", "N 0.000 0.000 12.317", "Ga 1.592 0.919 12.957", "N 1.592 0.919 14.910", "Ga 0.000 0.000 15.549", "N 0.000 0.000 17.502", "Ga 1.592 0.919 18.142", "N 1.592 0.919 20.094", "Ga 0.000 0.000 20.735", "N 0.000 0.000 22.687", "Ga 1.592 0.919 23.327", "N 1.592 0.919 25.280", "Ga 3.184 1.838 25.923", "N 3.184 1.838 27.875", "Ga 0.000 0.000 28.519", "N 0.000 0.000 30.470", "Ga 3.184 1.838 31.110", "N 3.184 1.838 33.062", "Ga 0.000 0.000 33.702", "N 0.000 0.000 35.655", "Ga 3.184 1.838 36.294", "N 3.184 1.838 38.247", "Ga 0.000 0.000 38.886", "N 0.000 0.000 40.839", "Ga 3.184 1.838 41.478", "N 3.184 1.838 43.432", "Ga 0.000 0.000 44.071", "N 0.000 0.000 46.024", "Ga 3.184 1.838 46.663", "N 3.184 1.838 48.616", "Ga 0.000 0.000 49.255", "N 0.000 0.000 51.208"]}, "run_times": ["r²SCAN relaxation of the perfect crystal, in the DFT code (4 atoms): 12 s on 8 vCPUs (AMD EPYC).", "r²SCAN relaxation of a fault, with single points of it and of the perfect crystal, in the DFT code (40 atoms): 393 s on 16 vCPUs (AMD EPYC).", "HSE06 single points on r²SCAN's structures, in the DFT code (40 atoms): 44 s on one H200.", "PBEsol search for the perfect crystal's volume, in the DFT code (4 atoms): 4 s on 8 vCPUs (AMD EPYC).", "PBEsol single points on r²SCAN's structures, in the DFT code (40 atoms): 149 s on 32 vCPUs (AMD EPYC).", "LDA search for the perfect crystal's volume, in the DFT code (4 atoms): 4 s on 8 vCPUs (AMD EPYC).", "LDA single points on r²SCAN's structures, in the DFT code (40 atoms): 162 s on 32 vCPUs (AMD EPYC)."]}